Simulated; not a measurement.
{"formula": "LaIrPH", "space_group": "P4/nmm", "property": "optical response and colour of a metal", "method": {"name": "r²SCAN", "program": "dft", "known_error": "In our tests on 21 metals, its reflectance near 633 nm missed the measured one by 4 percentage points in the median, but by 19 to 28 in copper, TiN and AuAl₂, and in an earlier test by 38 in VN."}, "notes": ["The spectrum is that of independent particles, without local fields or spin–orbit coupling. The free electrons' damping isn't calculated, but taken as 0.1 eV. The transitions between bands are smeared by 0.1 eV, and their lifetimes, which would smooth peaks and dips, are left out.", "A reflectance is a flat surface's at normal incidence, and the colour is that of its mirror reflection in daylight. They and ε are means over polarisations. The film is free-standing and has that mean ε, and the sunlight is AM1.5G. The sphere is far smaller than the wavelength, and a value for a range is a mean over photon energy. The dip is the lowest clear local minimum from 390 to 750 nm, and its place is only rough.", "r²SCAN misplaces the f levels of La, so the transitions from or to them are unreliable.", "The lowest plasmon is taken as the first energy at which ε₁ rises through zero with an ε₂ under 2, or under 5 if that zero is sharp. The strongest peak of energy loss can lie far higher. Over 8 eV ε₁ often grazes zero, so the plasmon can be many eV wide, and another zero could have counted. Its energy hasn't been tested against measurement."], "values": {"unscreened_plasma_energy_of_free_electrons_eV": 1.98, "least_unscreened_plasma_energy_over_polarisations_eV": 1.66, "polarisation_of_plasmon_and_onset": "across c", "lowest_plasmon_eV": 15.92, "interband_onset_eV": null, "reflectance_percent": {"450 nm": 42, "550 nm": 46, "633 nm": 46, "650 nm": 46}, "permittivity_at_633_nm": {"ε1": 6.5, "ε2": 16}, "dip_in_reflectance": {"wavelength_nm": 460, "reflectance_percent": 41}, "interband_ε2": {"0.5 eV": 18, "0.75 eV": 15, "1 eV": 14, "1.25 eV": 20, "1.5 eV": 17, "2 eV": 16, "3 eV": 15, "5 eV": 7.5}, "colour_CIELAB": {"L*": 73, "a*": 1, "b*": 3, "C*": 3}, "sunlight_absorbed_by_an_opaque_piece_percent": 54, "daylight_through_a_10_nm_film_percent": 29, "width_of_hyperbolic_range_eV": 0.0, "absorption_of_a_small_sphere_in_water_um2_per_um3": {"400 to 700 nm": 14, "700 to 1350 nm": 4.5}, "mean_interband_ε2_from_800_to_2500_nm": 17}, "structure": {"origin_choice": 2, "cell": {"a": 3.953, "c": 8.416}, "sites": [["La", "2c", 0.25, 0.25, 0.3205], ["Ir", "2a", 0.75, 0.25, 0], ["P", "2c", 0.25, 0.25, 0.8403], ["H", "2b", 0.75, 0.25, 0.5]], "relaxed_in": "r²SCAN", "starting_structure": "a calculated one, made by putting other elements into a structure from the Materials Project or the Crystallography Open Database and relaxing it with the learned potential PET-OMat"}, "ground_state": {"method": "r²SCAN", "program": "dft", "energy_above_hull_meV_per_atom": 57, "magnetic_order": "none"}, "notes_on_the_results": {"notes": ["The free electrons' plasma energy is 1.98 eV (2.1 across c and 1.7 along c). The plasmon is given for light polarised across c, where the crystal conducts best. That polarisation's ε₁ first rises through zero at 0.49 eV, but with an ε₂ of 25 that is too damped to count as a plasmon. The lowest zero that is sharp, or has little loss, is the plasmon at 15.92 eV.", "Up to 8 eV, the mean ε₂ of the transitions between bands has local peaks of 20 at 1.3 eV and 8.4 at 5.7 eV. For light polarised across c, the ε₂ of the transitions between bands is already over 1 at 0.3 eV, the lowest energy that is looked at, so no onset is given. A clear window, in which it stays under 1 just above the plasmon, is looked for only where the plasmon lies under 5 eV.", "At 633 nm, by axis, ε is 9.4 + 14i across c and 0.67 + 22i along c. Depending on the polarisation, it reflects 42% across c and 54% along c, a contrast of 13 points by the unrounded values.", "Between 0.5 and 5 eV, a small sphere of it in water absorbs with its most prominent peak at 4.04 eV, where its cross-section for each volume is 43 μm² per μm³ and ε is −0.81 + 7.2i for the polarisation that absorbs most. The sphere's plasmon needs ε₁ near −3.5 and a small ε₂.", "From 6.78 eV to 8 eV, the highest that is looked at, ε₁ is negative for one polarisation and positive for another, and that is the widest of several such stretches. But to count as hyperbolic it has to be larger in size than ε₂ in both, and no such range is 0.05 eV wide. Within that stretch it comes nearest at 7.68 eV, where ε is 1.3 + 5.8i across c and −1.7 + 5.5i along c."]}, "run_times": {"this_property": ["r²SCAN single point with independent-particle optics (8 atoms, 486 k-points, 110 bands, k·p interpolation between the k-points): 78 s on 4 vCPUs (Intel Xeon)."]}}